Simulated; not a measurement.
{"formula": "CdGeN2", "space_group": "I-42d", "property": "point defect", "of": {"defect": "interstitial H"}, "method": {"name": "HSE06 supercell at one k-point, with the atoms held where r²SCAN left them after a search in PBEsol, and corrected for its size", "program": "VASP 6.6.1, with our DFT code for the band gap and the permittivities, and pydefect 0.10.1 for the correction", "known_error": "Hydrogen's levels were 0.09 eV from measured ones on average in eight semiconductors."}, "notes": ["Charges from +1 to −1 were calculated, in a supercell of 64 atoms whose images lie 9.8 Å apart. There, at one mean-value k-point, away from Γ, VASP relaxed ten defect structures with PBEsol, and then, with r²SCAN, the best at each charge that the defect held. A relaxation stops, often at its first step in the second functional, once it is predicted to gain under 4 meV more in the first or 8 meV in the second, and that gain is counted. One that runs out of steps may have up to 50 meV left. The size correction (after Kumagai and Oba) uses a static permittivity of 11.3 to 12.5 by axis.", "Only its likeliest places were calculated, so a lower one may have been missed. Only the nearest neighbours are listed, so longer bonds may be left out.", "A shallow level's depth isn't the hybrid's own, since the model takes its mass and permittivity from the study in r²SCAN.", "The remaining notes are on the crystal's structure and ground state.", "The gap in r²SCAN is typically 20 to 30% too narrow, by our tests."], "caution": "Some of these results are doubtful; see the notes after them.", "values": {"host_band_gap_eV": 2.02, "stable_charges": [1, 0], "transition_levels": [{"charges": "+1/0", "above_valence_band_eV": 2.01, "below_conduction_band_eV": 0.02, "kind": "shallow donor"}]}, "structure": {"cell": {"a": 4.92, "c": 8.624}, "sites": [["Cd", "4a", 0, 0, 0], ["Ge", "4b", 0, 0, 0.5], ["N", "8d", 0.3186, 0.25, 0.125]], "relaxed_in": "r²SCAN", "starting_structure": "a calculated one from the Materials Project"}, "ground_state": {"method": "r²SCAN", "program": "our DFT code", "energy_above_hull_meV_per_atom": 10, "magnetic_order": "none"}, "notes_on_the_results": {"notes": ["VASP then ran HSE06 on two of the defect's structures and on the perfect cell, with the atoms held. Those are the states that were stable in r²SCAN or might become so, and the hybrid hasn't tested any other charge. The valence-band top is the perfect cell's highest level, moved by r²SCAN's step from its k-point to the true top, and the gap of 2.0 eV is HSE06's by our DFT code.", "As the Fermi level rises through the gap, the defect's charge goes from +1 to 0. (+1/0) is shallow: no deeper state of its electron was found, and a hydrogen-like model with a calculated band mass of 0.16 free-electron masses binds it by roughly 0.016 eV. No negative state was found to be stable in the gap.", "Counting from the valence-band top, the study from r²SCAN's energies, in the same gap, has (+1/0) shallow, about 0.016 eV from the conduction-band bottom by a hydrogen-like model.", "At a charge of +1, it has 1 N at 1.05 Å.", "In HSE06 some of the charge is in a band at a charge of 0, so that state is left out.", "These further numbers aren't settled. A state at a charge of 0 isn't counted, since some of the charge is in a band. If it is counted, then by HSE06's own states, at +1 and 0, (+1/0) lies 0.78 eV inside the conduction band. The energy of so spread an electron depends on the cell. At its one k-point, the perfect crystal's lowest empty level lies 1.16 eV above the conduction-band bottom, and the electron gains up to 0.16 eV by exchange with itself.", "The remaining notes are on the crystal's structure and ground state.", "The crystal lies 10 meV per atom above another structure of this formula, one from the Materials Project in space group Pna2_1."]}, "run_times": {"this_property": ["Our DFT code, r²SCAN single point (8 atoms, 5×5×5 k-mesh): 8 s on 4 vCPUs (AMD EPYC).", "Our DFT code, HSE06 single point with band energies (8 atoms, 128 k-points, bands at 1 k-point): 18 s on 16 vCPUs (AMD EPYC).", "Our DFT code, r²SCAN single point with band energies (8 atoms, 6×6×6 k-mesh, bands at 4 k-points): 10 s on 4 vCPUs (AMD EPYC).", "Our DFT code, r²SCAN DFPT Γ-point phonons, permittivity and Born charges with their ground state (8 atoms, 200 k-points, 600-point k-mesh for the density and further k-points of its own for the field's response): 42 s on 16 vCPUs (AMD EPYC).", "pydefect, finite-size charge corrections, 11 runs: 2 to 3 s each on 4 vCPUs, summing to 23 s.", "Its runs, timed or not, include those on the perfect crystal, and the semilocal search for the defect's structures."]}}